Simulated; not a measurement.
{"formula": "C5H4O3N2", "space_group": "Cmc2_1", "property": "refractive index and optical absorption", "method": {"name": "r²SCAN+rVV10 by independent particles, moved to HSE06's gap, without excitons, local fields, phonons or spin–orbit coupling", "program": "dft", "known_error": "In our tests on three crystals of molecules or rare-gas atoms the refractive index was 6 to 9% too high, partly because their relaxed cells are denser than the measured ones."}, "notes": ["Local fields, which are strong in a molecule or a molecular ion, would lower the index most along its bonds, and can halve the birefringence, though they hardly changed a carbonate's.", "The onsets rest on HSE06's gap, which is too narrow in such crystals, and leave out excitons, which lower a real edge and so take back much of that error, or reverse it. In our two tests, that gap lay 0.3 and 0.4 eV above the measured edge of absorption.", "The remaining notes are on the crystal's structure and ground state.", "In a crystal of molecules, the gap in r²SCAN+rVV10 was typically 35 to 45% narrower than by G₀W₀ in our tests."], "structure": {"cell": {"a": 5.944, "b": 6.685, "c": 12.71}, "sites": [["C", "4a", 0, 0.0682, 0], ["C", "4a", 0, 0.1122, 0.1864], ["C", "4a", 0, 0.3178, 0.1784], ["C", "4a", 0, 0.4073, 0.0742], ["C", "4a", 0, 0.432, 0.2747], ["H", "4a", 0, 0.039, 0.2627], ["H", "4a", 0, 0.1607, 0.6086], ["H", "4a", 0, 0.3248, 0.9156], ["H", "4a", 0, 0.3413, 0.3472], ["O", "4a", 0, 0.0408, 0.4234], ["O", "4a", 0, 0.3837, 0.7804], ["O", "4a", 0, 0.4127, 0.5537], ["N", "4a", 0, 0.0069, 0.6022], ["N", "4a", 0, 0.2718, 0.9924]], "relaxed_in": "r²SCAN+rVV10", "starting_structure": "a measured one from the Crystallography Open Database"}, "values": {"refractive_index_at_long_wavelengths": 1.79, "electronic_permittivity": 3.21, "refractive_index_at_589_nm": 1.84, "refractive_index_at_589_nm_by_polarisation": {"along a": 1.47, "along b": 2.1, "along c": 1.88}, "birefringence_at_long_wavelengths": 0.562, "birefringence_at_589_nm": 0.626, "abbe_number": 24, "onset_of_direct_absorption_at_1_per_μm_eV": 4.82, "onset_above_band_gap_eV": 0.73, "onset_of_direct_absorption_at_10_per_μm_eV": 5.14, "direct_absorption_at_589_nm_per_μm": 0, "efficiency_of_an_ideal_solar_cell_0.5_μm_thick_by_direct_absorption_percent": 0.0}, "ground_state": {"method": "r²SCAN+rVV10", "program": "dft", "energy_above_hull_meV_per_atom": 159, "magnetic_order": "none"}, "notes_on_the_results": {"notes": ["Every transition is moved up by 1.31 eV, which makes the least direct gap 4.54 eV, as in HSE06. The band gap in HSE06 is 4.08 eV, and without phonons nothing is absorbed between the two.", "The transition across r²SCAN+rVV10's least direct gap, at Γ, is forbidden or nearly so: its Kane energy 2|p|²/m is under 0.01 eV. The first transition at that point whose mean Kane energy is 1 eV or more lies 0.79 eV higher.", "Some polarisation reaches 1 per μm at 4.78 eV, and at 5.18 eV all of them do, a spread of 0.40 eV. By axis, it is first reached at 5.18 eV along a, 4.78 eV along b and 4.91 eV along c.", "Up to 12 eV, the mean ε₂, smoothed by 0.1 eV, has 7 peaks, of which the lowest in energy and the most prominent are 12 at 5.3 eV, 2.7 at 5.9 eV, 3.0 at 6.7 eV and 2.1 at 8.8 eV.", "The remaining notes are on the crystal's structure and ground state.", "Its volume ends 7% smaller than in the measured structure from which it began. The calculation leaves out thermal and zero-point expansion."]}, "run_times": {"this_property": ["HSE06 single point with band energies (28 atoms, 30 k-points, bands at 4 k-points): 21 s on 16 vCPUs (AMD EPYC).", "r²SCAN+rVV10 single point with independent-particle optics (28 atoms, 100 k-points, 50-point k-mesh for the optics, 117 bands, k·p interpolation between the k-points): 19 s on 16 vCPUs (AMD EPYC).", "r²SCAN+rVV10 single point with independent-particle optics (28 atoms, 100 k-points, 1 k-point for the optics, 39 empty bands): 29 s on 16 vCPUs (AMD EPYC).", "Together these used 18 vCPU-minutes."]}}